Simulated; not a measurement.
{"formula": "Ba2BiSbTe5", "space_group": "Cmc2_1", "property": "Bader charges", "method": {"name": "r²SCAN+rVV10, with Bader's analysis of the density", "program": "our DFT code", "known_error": "In our tests on over 100 crystals, our DFT code's and VASP's mean charges of an element differed by 0.01 e in the median, and by about 0.3 e at most, in perchlorates, where our DFT code's match a calculation with all the electrons."}, "notes": ["Sites are numbered by element in the order of the structure's list, and are given only where an element's atoms differ by 0.05 e or more.", "A Bader charge is not an oxidation state: in a salt it's usually smaller, and in an alloy it also counts how the atoms share the space.", "Our own script averages the atoms' charges, and gives any maximum of the density on a bond between two like atoms of a non-metal or metalloid to those atoms.", "Electrons between the atoms, as in an electride, count as an atom's unless the density has a maximum there.", "The values leave out spin–orbit coupling."], "caution": "The crystal's structure or ground state is in some doubt; see the notes after the results.", "structure": {"cell": {"a": 4.685, "b": 19.94, "c": 14.413}, "sites": [["Ba", "4a", 0, 0.1055, 0], ["Ba", "4a", 0, 0.1337, 0.3686], ["Bi", "4a", 0, 0.2157, 0.6548], ["Sb", "4a", 0, 0.4559, 0.2328], ["Te", "4a", 0, 0.0589, 0.6087], ["Te", "4a", 0, 0.2771, 0.012], ["Te", "4a", 0, 0.3215, 0.308], ["Te", "4a", 0, 0.3676, 0.6837], ["Te", "4a", 0, 0.4898, 0.9233]], "relaxed_in": "r²SCAN+rVV10", "starting_structure": "a calculated one from the Alexandria database"}, "values": {"mean_charges_e": {"Ba": 1.41, "Bi": 0.84, "Sb": 0.54, "Te": -0.84}, "charges_of_unlike_sites_e": {"Te1": -0.56, "Te2": -0.89, "Te3": -0.74, "Te4": -1.05, "Te5": -0.96}, "mean_basin_volumes_Å3": {"Ba": 29.2, "Bi": 27.6, "Sb": 29.9, "Te": 44.1}}, "ground_state": {"method": "r²SCAN+rVV10", "program": "our DFT code", "energy_above_hull_meV_per_atom": 54, "magnetic_order": "none"}, "notes_on_the_results": {"notes": ["The remaining notes are on the crystal's structure and ground state.", "The ground state's bands, in r²SCAN+rVV10, touch or overlap only slightly, and that functional can close a real gap.", "Spin–orbit coupling takes the ground state's density of states at the Fermi level from 0.08 to 0.17 per eV per atom."]}, "run_times": {"this_property": ["Our DFT code, r²SCAN+rVV10 single point with Bader charges (18 atoms, 144 k-points): 73 s on 16 vCPUs (Intel Xeon)."]}}